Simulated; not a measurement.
{"formula": "Sc6FeBi2", "space_group": "P-62m", "property": "magnetocrystalline anisotropy and orbital moments", "method": {"name": "r²SCAN with spin–orbit coupling, in the projected form, by second variation, summed by tetrahedra", "program": "dft", "known_error": "On 20 ferromagnetic metals in our tests, given their measured structures and orders, it had the measured easy direction for 16 and the anisotropy constant within a factor of two for 10, but another order can reverse its sign. r²SCAN has no unique form for spins that can tilt. On 60 random magnets with small cells, in the DFT code but with smearing, older PAW data and coarser k-meshes, the spin–orbit part in its multicollinear form, which we trust less, differed from the projected form's by a median of 21%, and had the other sign for 6. In the projected form, second variation came within 10% of self-consistent runs for 56 of the 58 of those that had both."}, "notes": ["With so heavy an element, second variation can be a third off a self-consistent result.", "The anisotropy is for 0 K, and includes the dipolar energy. We haven't tested the orbital moments against measurements.", "An element's sites are numbered as they come in the structure.", "The remaining notes are on the crystal's structure and ground state.", "r²SCAN puts the magnetic metals Cr, Fe and Co too low in energy beside many of their compounds, so one that has been made can seem unstable, most of all where that element is among its competing phases.", "r²SCAN can give a metal moments that are too large, or that the real one lacks, and can choose the wrong order."], "caution": "The crystal's structure or ground state is in some doubt; see the notes after the results.", "structure": {"cell": {"a": 7.759, "c": 3.985}, "sites": [["Sc", "3f", 0.3849, 0, 0], ["Sc", "3g", 0.7674, 0, 0.5], ["Fe", "1a", 0, 0, 0], ["Bi", "2d", "1/3", "2/3", 0.5]], "relaxed_in": "r²SCAN", "starting_structure": "a calculated one, made by putting other elements into a structure from the Materials Project or the Crystallography Open Database and relaxing it with the learned potential PET-OMat"}, "values": {"anisotropy_constant_MJ_per_m3": 0.22, "anisotropy_energy_meV_per_magnetic_atom": 0.29, "easy_axis": "c", "direction_is_clear_of_the_k_point_error": true, "orbital_moments_μB": {"spins along c": {"Sc1": -0.005, "Sc2": 0.0, "Fe": 0.049}, "spins along a": {"Sc1": -0.003, "Sc2": -0.005, "Fe": 0.047}}}, "ground_state": {"method": "r²SCAN", "program": "dft", "energy_above_hull_meV_per_atom": 11, "magnetic_order": "ferromagnetic", "kind_of_order_is_decided_in_this_method": false}, "notes_on_the_results": {"notes": ["Spin–orbit coupling is added to the collinear state by second variation. In r²SCAN the spin moments within atomic spheres are Sc1 −0.06, Sc2 −0.23, Fe 2.42 μB.", "The easy axis is c. Spins at right angles to it, along a, cost 0.285 meV per magnetic atom more, so K = 0.220 MJ/m³, to within about 0.048 from the k-points and how they are summed.", "In meV per magnetic atom, the energy along a less that along c is made of +0.183 from spin–orbit coupling in second variation with smearing, +0.111 from removing the smearing and −0.008 from the dipolar fields between the atoms (without a sample's shape). Half the change in each element's spin–orbit energy is Sc +0.012, Fe −0.173, Bi +0.311. That splits what two elements cause together equally between them, and would add up to the first part if second order were exact. The shares leave out what removing the smearing adds, so they are at best a rough guide to which element causes the anisotropy.", "Orbital moments are means over a site's atoms, projected on orthogonalised (Löwdin) atomic orbitals, in second variation, and positive where parallel to the atom's spin.", "The dipolar part is summed over the spin density of the run without spin–orbit coupling. It leaves out each atom's field on itself, taking an atom to be all the points that lie nearest to it. With touching spheres as the atoms, it would be −0.011 meV per magnetic atom, in place of −0.008.", "In its projected form, r²SCAN sees the spin density only along the direction that is being tested, so a tilt of the spins away from that direction has no exchange field.", "The finest k-mesh has 2,000 points. The directions' energies are summed on it by tetrahedra, which have no smearing but converge more slowly with the k-mesh. The density, the spin and orbital moments and the elements' shares have a Gaussian smearing of 0.1 eV. The PAW data and the cutoff, of 561 eV, are the defaults of the DFT code.", "The remaining notes are on the crystal's structure and ground state.", "The magnetic order is undecided, since the lowest states are too close to rank with confidence."]}, "run_times": {"this_property": ["r²SCAN single point (9 atoms, 250 k-points, spin-polarised): 43 s on 4 vCPUs (Intel Xeon).", "NumPy and SciPy, dipolar sum over the spin density: 7 s on 4 vCPUs (Intel Xeon).", "r²SCAN single point with force-theorem magnetic anisotropy, continued from the converged state (9 atoms, 250 k-points, 2,000-point k-mesh for the non-self-consistent bands, spin-polarised): 4.3 min on 4 vCPUs (Intel Xeon).", "Together these used 21 vCPU-minutes."]}}